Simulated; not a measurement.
{"formula": "CaAuGe2", "space_group": "Cmcm", "property": "plasma frequency and Fermi velocity", "method": {"name": "r²SCAN", "program": "The DFT code and BoltzTraP2 26.3.1", "known_error": "In our tests on 28 metals, its plasma frequencies missed the measured ones by 13% in the median and were mostly too high, most of all in the magnets Fe and FeSn, at 1.7 and 2.6 times the measured."}, "notes": ["BoltzTraP2 interpolated the bands from 1356 irreducible k-points. The sums over the Fermi surface are at 300 K, without spin–orbit coupling. The plasma frequency is Drude's, unscreened. All electrons are taken to have one mean free path λ, which isn't calculated. Correlations that make electrons heavier are left out."], "values": {"plasma_frequency_eV": 4.34, "rms_fermi_velocity_1e5_m_per_s": 7.45, "resistivity_times_mean_free_path_1e-16_ohm_m2": 20.7, "lowest_plasma_frequency_eV": 2.01, "highest_plasma_frequency_eV": 5.77, "resistivity_times_mean_free_path_along_best_axis_1e-16_ohm_m2": 11.9, "resistivity_times_mean_free_path_along_worst_axis_1e-16_ohm_m2": 82.7}, "structure": {"cell": {"a": 4.402, "b": 18.97, "c": 4.099}, "sites": [["Ca", "4c", 0, 0.1013, 0.25], ["Au", "4c", 0, 0.3342, 0.25], ["Ge", "4c", 0, 0.4644, 0.25], ["Ge", "4c", 0, 0.7542, 0.25]], "relaxed_in": "r²SCAN", "starting_structure": "a calculated one from the Alexandria database"}, "ground_state": {"method": "r²SCAN", "program": "dft", "energy_above_hull_meV_per_atom": 104, "magnetic_order": "none"}, "notes_on_the_results": {"notes": ["The plasma frequency is 5.77 eV along c, 4.39 along a and 2.01 along b, with a root mean square of 4.34. On their own k-mesh, these sums have 0.28 states per eV and atom at the Fermi level.", "The resistivity times λ is 11.9 × 10⁻¹⁶ Ω m² along c, 20.6 along a and 82.7 along b, with a harmonic mean of 20.7."]}, "run_times": {"this_property": ["r²SCAN single point with band energies (8 atoms, 270 k-points, bands at 85 k-points): 23 s on 4 vCPUs (Intel Xeon).", "r²SCAN single point with band energies, 6 runs (8 atoms, 270 k-points): from 9 s (bands at 216 k-points) to 16 s (bands at 1,356 k-points) on 16 vCPUs (AMD EPYC), summing to 74 s.", "BoltzTraP2, band interpolation and Boltzmann transport, 4 runs (8 atoms, 4 bands): from 4 s (85 irreducible k-points) to 14 s (1,356 irreducible k-points) on 4 vCPUs (AMD EPYC), summing to 33 s.", "Together these used 23 vCPU-minutes."]}}